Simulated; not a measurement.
{"formula": "Hf(SeO3)2", "space_group": "P2_1/c", "property": "surface energy and band edges", "of": {"face": "(0 0 1)", "termination": "Se (out of SeO), with O at 0.52 Å, O (out of SeO) at 1.15 Å and O at 1.43 Å beneath it as cut"}, "method": {"name": "r²SCAN on a slab, with HSE06 for the band edges that are marked so", "program": "dft", "known_error": "In our tests on ten faces, ionisation energies were on average 0.4 eV off in HSE06 and 0.8 in r²SCAN, and up to 1.1 and 1.7 too low (MgO), and seven faces' affinities 0.3 and 0.4 eV off on average, and up to 0.9 and 1.2; the surface energy is untested."}, "notes": ["The cut isn't flat, but goes round some atoms.", "The cut breaks 4.6 Se–O (1.70 Å) bonds per nm², for the two new faces together.", "The slab is bare and stoichiometric. A learned potential (PET-OMat) chose its cut and starting positions, from which r²SCAN relaxed it, with its middle held. A reconstruction may have been missed.", "The values leave out spin–orbit coupling.", "The remaining notes are on the crystal's structure and ground state.", "The gap in r²SCAN is typically 20 to 30% too narrow, by our tests."], "structure": {"cell": {"a": 4.967, "b": 8.664, "c": 7.013, "beta": 110.53}, "sites": [["Hf", "2a", 0, 0, 0], ["Se", "4e", 0.351, 0.1337, 0.6651], ["O", "4e", 0.106, 0.0431, 0.7436], ["O", "4e", 0.241, 0.1802, 0.16], ["O", "4e", 0.3576, 0.6428, 0.6167]], "relaxed_in": "r²SCAN", "starting_structure": "a guess, made by putting other elements into another crystal's structure, and relaxing or resizing it with learned potentials", "slab": {"atoms": 54, "thickness_A": 19.7, "surface_cell": {"a": 4.97, "b": 8.66, "gamma": 90.0}}}, "values": {"surface_energy_J_per_m2": 0.31, "ionisation_energy_eV": 6.89, "electron_affinity_eV": 2.23, "ionisation_energy_hse06_eV": 7.47, "electron_affinity_hse06_eV": 1.79, "gap_at_face_eV": 4.66, "tensile_surface_stress_averaged_over_directions_N_per_m": 0.0, "outer_atoms_move_out_from_slab_middle_A": {"Se": -0.23}}, "ground_state": {"method": "r²SCAN", "program": "dft", "energy_above_hull_meV_per_atom": 0, "magnetic_order": "none"}, "notes_on_the_results": {"notes": ["Relaxing forms new Se–O bonds of 1.72 Å in place of severed ones."]}, "run_times": {"this_property": ["The learned potential PET-OMat, first guess at the structure, which DFT may not use (18 atoms): 12 s on 4 vCPUs (AMD EPYC).", "The learned potential PET-OMat, screening and relaxations of candidate slabs, 4 runs: from 2.4 min (at most 128 atoms, 1 face) to 12 min (at most 128 atoms, 12 faces) on 16 vCPUs (AMD EPYC), summing to 23 min.", "r²SCAN relaxation in a fixed cell, 8 runs (cell with vacuum): from 31 s (36 atoms, 8 k-points, 6 steps) to 2.9 min (108 atoms, 4 k-points, 9 steps) on 16 vCPUs (Intel Xeon), summing to 9.9 min.", "r²SCAN single point, 11 runs (cell with vacuum): from 17 s (36 atoms, 6 k-points) to 3.0 min (108 atoms, 9 k-points) on 16 vCPUs, summing to 8.9 min.", "r²SCAN single point, 4 runs: from 24 s (18 atoms, 60 k-points) to 78 s (36 atoms, 6 k-points, cell with vacuum) on 4 vCPUs (Intel Xeon), summing to 2.6 min.", "r²SCAN single point with band energies, 4 runs (cell with vacuum): from 40 s (54 atoms, 10 k-points, bands at 22 k-points) to 6.9 min (108 atoms, 9 k-points, bands at 14 k-points) on 16 vCPUs, summing to 13 min.", "r²SCAN single point with band energies, 2 runs (18 atoms, bands at 1 k-point): 16 s (24 k-points) and 22 s (45 k-points) on 4 vCPUs (Intel Xeon).", "HSE06 single point with band energies (18 atoms, 24 k-points, bands at 5 k-points): 33 s on 16 vCPUs (Intel Xeon).", "HSE06 single point, 4 runs (cell with vacuum): from 71 s (36 atoms, 6 k-points) to 4.1 min (72 atoms, 4 k-points) on 16 vCPUs (Intel Xeon), summing to 11 min.", "Together these used 18 vCPU-hours.", "These runs were for 4 cuts of its faces together."]}}